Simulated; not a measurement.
{"formula": "KCdB3O6", "space_group": "C2/c", "property": "electronic permittivity and Born charges", "method": {"name": "HSE06 perturbation theory, with the ions held, on the structure from r²SCAN", "program": "dft", "known_error": "In our tests of HSE06 on 19 crystals without moments, the electronic permittivity was typically 2% from the measured one, and at worst 35% too low."}, "notes": ["The indices and the reflectance, at normal incidence, hold well below the gap and above the vibrations, and the polarisability is by Clausius and Mossotti's relation. A single permittivity is a mean over directions, and the single index and the reflectance follow from the mean electronic permittivity. The principal indices are listed lowest first, and the birefringence is their spread.", "Tensors have x along a and y in the plane of a and b, and a Born tensor is that of the atom at its site's listed position, with a row for each direction of the field. An element's sites are numbered in the structure's order.", "The structure's stability wasn't tested in HSE06.", "The remaining notes are on the crystal's structure and ground state.", "The gap in r²SCAN is typically 20 to 30% too narrow, by our tests."], "values": {"electronic_permittivity": 2.49, "refractive_index": 1.58, "principal_refractive_indices": [1.506, 1.612, 1.617], "birefringence": 0.111, "reflectance_below_the_gap": 0.05, "electronic_polarisability_Å3_per_formula_unit": 11.3, "electronic_permittivity_tensor": [[2.56, 0, 0.12], [0, 2.6, 0], [0.12, 0, 2.32]], "born_charges_e": [{"site": "K", "mean": 1.2, "tensor": [[1.22, 0.01, 0.02], [-0.01, 1.25, -0.02], [0.02, -0.02, 1.15]]}, {"site": "Cd", "mean": 2.32, "tensor": [[2.27, 0.13, 0.08], [-0.18, 2.28, 0.04], [0.05, -0.11, 2.42]]}, {"site": "B1", "mean": 2.03, "tensor": [[2.07, 0.19, 0.51], [0.66, 3.12, -0.17], [0.52, -0.21, 0.9]]}, {"site": "B2", "mean": 2.06, "tensor": [[3.0, -0.05, 0.59], [-0.41, 2.17, 0.02], [0.69, 0.11, 1.01]]}, {"site": "B3", "mean": 2.09, "tensor": [[2.54, -0.72, 0.67], [-0.29, 2.7, -0.18], [0.66, -0.31, 1.03]]}, {"site": "O1", "mean": -1.53, "tensor": [[-2.36, 0.5, -0.56], [0.31, -1.35, 0.12], [-0.63, 0.23, -0.88]]}, {"site": "O2", "mean": -1.51, "tensor": [[-1.95, 0.59, -0.35], [0.78, -1.82, 0.08], [-0.37, 0.06, -0.77]]}, {"site": "O3", "mean": -1.73, "tensor": [[-2.33, 0.37, -0.39], [0.41, -1.36, -0.01], [-0.44, -0.08, -1.51]]}, {"site": "O4", "mean": -1.66, "tensor": [[-1.35, -0.13, -0.08], [-0.31, -2.59, -0.02], [-0.07, -0.01, -1.03]]}, {"site": "O5", "mean": -1.75, "tensor": [[-1.91, -0.71, -0.24], [-0.53, -1.76, -0.27], [-0.19, -0.25, -1.57]]}, {"site": "O6", "mean": -1.52, "tensor": [[-1.19, 0.26, -0.24], [0.07, -2.63, 0.23], [-0.23, 0.26, -0.75]]}]}, "structure": {"cell": {"a": 7.203, "b": 13.276, "c": 12.466, "beta": 106.78}, "sites": [["K", "8f", 0.0767, 0.2427, 0.1314], ["Cd", "8f", 0.0523, 0.426, 0.6226], ["B", "8f", 0.1233, 0.1928, 0.6262], ["B", "8f", 0.1562, 0.0789, 0.9118], ["B", "8f", 0.1717, 0.0113, 0.6561], ["O", "8f", 0.0294, 0.0018, 0.3799], ["O", "8f", 0.0774, 0.1752, 0.9119], ["O", "8f", 0.1521, 0.4333, 0.0615], ["O", "8f", 0.1999, 0.2833, 0.6277], ["O", "8f", 0.2105, 0.432, 0.8166], ["O", "8f", 0.2431, 0.1094, 0.6631]], "relaxed_in": "r²SCAN", "starting_structure": "a measured one from the Crystallography Open Database"}, "ground_state": {"method": "r²SCAN", "program": "dft", "energy_above_hull_meV_per_atom": 15, "magnetic_order": "none"}, "run_times": {"this_property": ["HSE06 single point (44 atoms, 9 k-points): 45 s on 16 vCPUs (Intel Xeon).", "HSE06 DFPT permittivity and Born charges with their ground state (44 atoms, 9 k-points, further k-points of its own for the field's response): 2.6 min on 32 vCPUs (Intel Xeon).", "Together these used 95 vCPU-minutes."]}}